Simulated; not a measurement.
{"formula": "C7H17Br2MnNO4", "space_group": "P2_1", "property": "relaxed structure and formation energy", "method": {"name": "r²SCAN+rVV10", "program": "dft", "known_error": "On molecular and organic crystals with hydrogen in our tests, none with a Hubbard U, it put 14 formation energies 0.1 eV per atom below their measured enthalpies, and made volumes 5% too small, on average. Its competing phases and elements may have used one too. Put on one zero, their energies agreed within 0.13 meV per atom in nine of ten, but about one magnetic run in fifty ended in another state."}, "notes": ["The hull is built from a list of measured and predicted phases of these elements, in the same method. Most of those were relaxed by a learned potential and then loosely by DFT, which in a few left the potential's cell as it was.", "In our tests the cohesive energies of 22 transition metals missed by 0.4 eV per atom on average, and a compound carries its elements' errors in proportion.", "The formation energy leaves out zero-point energy, which matters with so much hydrogen, and in our tests those of compounds rich in N–H bonds lay 0.06 to 0.19 eV per atom below their measured enthalpies.", "An organic compound can lie far above the hull and still keep, since its bonds change only over high barriers.", "The groups are judged by their atoms' distances, and leave out bonds to metals.", "A label such as H1 counts that element's sites, in the structure's order.", "Our list of phases has no other structure of this formula, so none was compared.", "Without a U, the gap in r²SCAN+rVV10 of a compound with moments on an open d shell can be several times too narrow.", "r²SCAN+rVV10 can choose the wrong magnetic order, or give one to a crystal that really has none."], "values": {"formation_energy_eV_per_atom": -0.53, "energy_above_hull_meV_per_atom": 119, "cohesive_energy_eV_per_atom": 4.16, "band_gap_eV": 3.5, "gap_is_direct": true, "least_direct_gap_eV": 3.5, "density_g_per_cm3": 2.11, "volume_Å3_per_atom": 9.7, "magnetic_order": "antiferromagnetic", "kind_of_order_is_decided_in_this_method": true, "net_moment_μB_per_formula_unit": 0.0, "covalent_groups_of_non_metals_per_formula_unit": {"C5H9NO2": 1, "CH4O": 2}, "dimensions_of_bonding": 1, "is_polar": true, "nearest_neighbours_Å": {"H–O": 0.98, "N–H": 1.03, "H–C": 1.09, "C–O": 1.25, "Mn–O": 2.15, "H–Br": 2.29}, "neighbours": {"N": "2 H at 1.03 and 1.04 Å (107° apart) and 2 C at 1.50 and 1.51 Å (C–N–C 107°)", "H1, H6, H7, H8, H9, H10, H11, H12, H13, H14, H15, H16 and H17": "1 C at 1.09 Å", "H2": "1 N at 1.04 Å, facing 1 Br at 2.39 Å (N–H···Br 146°)", "H3": "1 O at 0.99 Å, facing 1 O at 1.64 Å (O–H···O 165°)", "H4": "1 N at 1.03 Å, facing 1 O at 2.06 Å (N–H···O 147°)", "H5": "1 O at 0.98 Å, facing 1 Br at 2.29 Å (O–H···Br 165°)", "Mn": "4 O (1 at 2.15, 2 at 2.20 and 1 at 2.27 Å) and 2 Br at 2.59 and 2.60 Å [MnO₄Br₂ octahedron, angles 81 to 102°]", "C1": "2 O at 1.25 and 1.27 Å (125° apart) and 1 C at 1.51 Å", "C2": "1 H at 1.09 Å, 1 N at 1.51 Å and 2 C at 1.51 and 1.54 Å", "C3 and C6": "3 H at 1.09 Å and 1 O at 1.43 Å", "C4": "2 H at 1.09 Å (110° apart), 1 N at 1.50 Å and 1 C at 1.52 Å (N–C–C 103°)", "C5 and C7": "2 H at 1.09 Å (107 to 108° apart) and 2 C at 1.52 to 1.54 Å (C–C–C 103 to 104°)", "O1 and O3": "1 C at 1.25 to 1.27 Å and 1 Mn at 2.15 to 2.20 Å (C–O–Mn 132°)", "O2 and O4": "1 H at 0.98 to 0.99 Å, 1 C at 1.43 Å and 1 Mn at 2.20 to 2.27 Å (C–O–Mn 121 to 124°)", "Br1 and Br2": "1 H at 2.29 to 2.39 Å (bonded to another atom) and 1 Mn at 2.59 to 2.60 Å"}, "lowest_mixture_of_other_formulas": [{"formula": "CH4", "space_group": "I-43m", "share_of_atoms": 0.254, "formation_energy_eV_per_atom": -0.258, "structure_is_from": "the Materials Project"}, {"formula": "MnBr2·4H2O", "space_group": "P2_1/c", "share_of_atoms": 0.234, "formation_energy_eV_per_atom": -1.115, "structure_is_from": "the Materials Project"}, {"formula": "NH4Br", "space_group": "P-43m", "share_of_atoms": 0.188, "formation_energy_eV_per_atom": -0.6, "structure_is_from": "the Materials Project"}, {"formula": "C", "share_of_atoms": 0.168}, {"formula": "H2O", "space_group": "R-3", "share_of_atoms": 0.094, "formation_energy_eV_per_atom": -1.067, "structure_is_from": "the Materials Project"}, {"formula": "MnO(OH)", "space_group": "P2_1/c", "share_of_atoms": 0.062, "formation_energy_eV_per_atom": -1.754, "structure_is_from": "the Materials Project"}], "energy_above_that_mixture_meV_per_atom": 119}, "structure": {"cell": {"a": 8.217, "b": 8.192, "c": 9.228, "beta": 91.36}, "sites": [["N", "2a", 0.1742, -0.002, 0.3339], ["H", "2a", 0.0914, 0.2395, 0.3644], ["H", "2a", 0.1068, 0.9845, 0.4265], ["H", "2a", 0.1084, 0.3482, 0.9182], ["H", "2a", 0.1151, 0.9313, 0.2536], ["H", "2a", 0.2079, 0.761, -0.0077], ["H", "2a", 0.2174, 0.3292, 0.6257], ["H", "2a", 0.2646, 0.4866, 0.7516], ["H", "2a", 0.343, 0.2836, 0.7804], ["H", "2a", 0.3472, 0.8383, 0.4313], ["H", "2a", 0.3559, 0.3526, 0.3774], ["H", "2a", 0.3802, 0.5187, 0.0206], ["H", "2a", 0.3902, 0.1113, 0.5365], ["H", "2a", 0.3957, 0.913, 0.2557], ["H", "2a", 0.4015, 0.5907, 0.2011], ["H", "2a", 0.4216, 0.2408, 0.2271], ["H", "2a", 0.4664, 0.7149, 0.0541], ["H", "2a", 0.4415, 0.593, 0.5786], ["Mn", "2a", 0.0025, 0.064, 0.8346], ["C", "2a", 0.1257, 0.2037, 0.1389], ["C", "2a", 0.1778, 0.1767, 0.2953], ["C", "2a", 0.2398, 0.356, 0.74], ["C", "2a", 0.347, 0.9448, 0.361], ["C", "2a", 0.3542, 0.2322, 0.3274], ["C", "2a", 0.3753, 0.6271, 0.0894], ["C", "2a", 0.4259, 0.0972, 0.4237], ["O", "2a", 0.0893, 0.0836, 0.0615], ["O", "2a", 0.0954, 0.3144, 0.8152], ["O", "2a", 0.1271, 0.3513, 0.096], ["O", "2a", 0.2171, 0.7004, 0.0841], ["Br", "2a", 0.1065, 0.5917, 0.4294], ["Br", "2a", 0.2586, 0.8904, 0.7779]], "relaxed_in": "r²SCAN+rVV10", "before_relaxation": {"source": "a measured one from the Crystallography Open Database", "space_group": "P2_1", "cell": {"a": 8.286, "b": 8.256, "c": 9.387, "beta": 92.17}, "sites": [["N", "2a", 0.1682, 0, 0.3349], ["H", "2a", 0.1017, 0.2398, 0.3591], ["H", "2a", 0.105, 0.9972, 0.415], ["H", "2a", 0.111, 0.3262, 0.905], ["H", "2a", 0.117, 0.9432, 0.262], ["H", "2a", 0.207, 0.7382, 0.008], ["H", "2a", 0.2204, 0.3416, 0.6422], ["H", "2a", 0.2571, 0.479, 0.7593], ["H", "2a", 0.3328, 0.3018, 0.7801], ["H", "2a", 0.3406, 0.8607, 0.4428], ["H", "2a", 0.3553, 0.3373, 0.3723], ["H", "2a", 0.3718, 0.5304, 0.0362], ["H", "2a", 0.3872, 0.1192, 0.5273], ["H", "2a", 0.3915, 0.9092, 0.2843], ["H", "2a", 0.3953, 0.5961, 0.196], ["H", "2a", 0.4103, 0.2324, 0.2377], ["H", "2a", 0.4499, 0.7051, 0.0653], ["H", "2a", 0.4638, 0.5909, 0.5756], ["Mn", "2a", 0.0073, 0.0642, 0.8366], ["C", "2a", 0.1209, 0.2028, 0.1404], ["C", "2a", 0.1742, 0.1773, 0.2965], ["C", "2a", 0.2383, 0.3629, 0.7443], ["C", "2a", 0.3379, 0.948, 0.3704], ["C", "2a", 0.3499, 0.2292, 0.3267], ["C", "2a", 0.3698, 0.6269, 0.0969], ["C", "2a", 0.4172, 0.0982, 0.4279], ["O", "2a", 0.0888, 0.0838, 0.0645], ["O", "2a", 0.0991, 0.3137, 0.8191], ["O", "2a", 0.1196, 0.3489, 0.0983], ["O", "2a", 0.2121, 0.6987, 0.0868], ["Br", "2a", 0.1023, 0.5898, 0.4258], ["Br", "2a", 0.2633, 0.8931, 0.7868]]}}, "measured": ["Measured at 100 K: a = 8.286 Å, b = 8.256 Å, c = 9.387 Å and β = 92.17° (Lamberts and Englert, Acta Crystallographica B, 2012; COD 2105293). The relaxed volume is 3.2% smaller. In the measured cell, the relaxed fractional coordinates put every atom but H within 0.12 Å of its measured place, and every H within 0.28 Å. A measured place of H is often rough, above all where it was found with X-rays, which hardly see H and put it too near the atom that it is bonded to."], "notes_on_the_results": {"notes": ["DFT reaches this structure both by itself and after a learned potential has taken the relaxation's first steps. No distortion of lower symmetry was looked for, except any that an order of spins or orbitals brings, so the crystal may be unstable against one.", "The strongest bonds, judged by their lengths, form chains, and the shortest contact between those is H–H at 2.23 Å. Between atoms other than H it is N–Br at 3.30 Å.", "The formation energy is relative to N₂ molecules, H₂ molecules, antiferromagnetic δ-Mn (lower in r²SCAN+rVV10 than its usual form), graphite, O₂ molecules and solid Br₂.", "The band gap is direct, at the zone-boundary point k = (0, 0, 0.5). The valence bands are as high at the zone-boundary point k = (0.5, 0, 0), to within 0.01 eV. Here k is in the reciprocal axes of the conventional cell."]}, "run_times": {"relaxation_and_ground_state": ["The learned potential PET-OMat, first guess at the structure, which DFT may not use (64 atoms): 21 s on 4 vCPUs (Intel Xeon).", "r²SCAN+rVV10 single point, 13 runs (spin-polarised): from 17 s (64 atoms, 16 k-points, light settings) to 39 s (128 atoms, 8 k-points, light settings) on 16 vCPUs (AMD EPYC), summing to 5.2 min.", "r²SCAN+rVV10 relaxation, 4 runs (64 atoms, spin-polarised): from 45 s (12 k-points, 10 steps) to 2.2 min (3×3×3 k-mesh, 14 steps) on 16 vCPUs (AMD EPYC), summing to 6.2 min.", "r²SCAN+rVV10 single point with band energies, 2 runs (64 atoms, 72 k-points, spin-polarised): 1.9 min (bands at 62 k-points) and 2.7 min (bands at 97 k-points) on 16 vCPUs (AMD EPYC).", "Together these used 4.3 vCPU-hours."]}}